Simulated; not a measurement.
{"formula": "C12H10N4O6", "space_group": "C2/c", "property": "refractive index and optical absorption", "method": {"name": "r²SCAN+rVV10 by independent particles, moved to HSE06's gap, without excitons, local fields, phonons or spin–orbit coupling", "program": "dft", "known_error": "In our tests on three crystals of molecules or rare-gas atoms the refractive index was 6 to 9% too high, partly because their relaxed cells are denser than the measured ones."}, "notes": ["Local fields, which are strong in a molecule or a molecular ion, would lower the index most along its bonds, and can halve the birefringence, though they hardly changed a carbonate's.", "The onsets rest on HSE06's gap, which is too narrow in such crystals, and leave out excitons, which lower a real edge and so take back much of that error, or reverse it. In our two tests, that gap lay 0.3 and 0.4 eV above the measured edge of absorption.", "Coordinates of k are in the reciprocal axes of the conventional cell."], "caution": "The crystal's structure or ground state is in some doubt; see the notes after the results.", "values": {"refractive_index_at_long_wavelengths": 1.87, "electronic_permittivity": 3.51, "refractive_index_at_589_nm": 1.98, "refractive_index_at_589_nm_by_polarisation": {"along b": 1.65, "along c": 2.05, "perpendicular to the bc plane": 2.18}, "birefringence_at_long_wavelengths": 0.452, "birefringence_at_589_nm": 0.529, "abbe_number": 8.6, "onset_of_direct_absorption_at_1_per_μm_eV": 2.88, "onset_above_band_gap_eV": 0.01, "onset_of_direct_absorption_at_10_per_μm_eV": 2.98, "direct_absorption_at_589_nm_per_μm": 0, "efficiency_of_an_ideal_solar_cell_0.5_μm_thick_by_direct_absorption_percent": 5.9}, "structure": {"cell": {"a": 12.196, "b": 7.128, "c": 15.109, "beta": 109.29}, "sites": [["C", "8f", 0.0543, 0.0323, 0.2895], ["C", "8f", 0.1368, 0.4709, 0.468], ["C", "8f", 0.1516, 0.0364, 0.9508], ["C", "8f", 0.1605, 0.099, 0.2868], ["C", "8f", 0.2389, 0.4015, 0.6374], ["C", "8f", 0.2436, 0.4702, 0.5523], ["H", "8f", 0.0849, 0.3468, 0.4683], ["H", "8f", 0.0826, 0.4076, 0.9697], ["H", "8f", 0.1379, 0.0887, 0.0135], ["H", "8f", 0.1597, 0.3439, 0.6437], ["H", "8f", 0.1566, 0.4764, 0.4029], ["O", "8f", 0.0407, 0.1057, 0.6181], ["O", "8f", 0.087, 0.2851, 0.1556], ["O", "8f", 0.2431, 0.3404, 0.8171], ["N", "8f", 0.0533, 0.0391, 0.8738], ["N", "8f", 0.1677, 0.186, 0.2013]], "relaxed_in": "r²SCAN+rVV10", "starting_structure": "a measured one from the Crystallography Open Database"}, "ground_state": {"method": "r²SCAN+rVV10", "program": "dft", "energy_above_hull_meV_per_atom": 538, "magnetic_order": "none"}, "notes_on_the_results": {"notes": ["Every transition is moved up by 0.88 eV, which makes the least direct gap 2.88 eV, as in HSE06. That is also its band gap, to within 0.02 eV.", "The transition across r²SCAN+rVV10's least direct gap, at the zone-boundary point k = (1, 0, 0), is weak: its Kane energy 2|p|²/m is 0.15 eV, as a mean over polarisations. That is summed over the 2 transitions within about 0.03 eV of the lowest. The first transition at that point whose mean Kane energy is 1 eV or more lies 2.00 eV higher.", "Some polarisation reaches 1 per μm at 2.88 eV, and at 3.22 eV all of them do, a spread of 0.34 eV. The first polarisation lies nearly perpendicular to the ab plane and the last at 8° from a, 77° apart.", "Up to 10 eV, the mean ε₂, smoothed by 0.1 eV, has 5 peaks, of which the lowest in energy and the most prominent are 1.2 at 3.1 eV, 3.9 at 4.1 eV, 6.3 at 5.1 eV and 2.0 at 6.2 eV.", "Sunlight (AM1.5G) offers 2.6 mA/cm² above the band gap of 2.87 eV, of which a film 500 nm thick on a mirror, with no reflection at its front, absorbs 2.5. With only the radiative loss of a perfect absorber with that gap, a film's efficiency would be 5.9%.", "The remaining notes are on the crystal's structure and ground state.", "In our tests on crystals of molecules, so narrow a gap in r²SCAN+rVV10 was typically 25 to 40% narrower than HSE06's, which may itself be too narrow."]}, "run_times": {"this_property": ["HSE06 single point with band energies (64 atoms, 15 k-points, bands at 6 k-points): 33 s on 16 vCPUs (AMD EPYC).", "r²SCAN+rVV10 single point with independent-particle optics (64 atoms, 32 k-points, 16-point k-mesh for the optics, 266 bands, k·p interpolation between the k-points): 41 s on 16 vCPUs (AMD EPYC).", "r²SCAN+rVV10 single point with independent-particle optics (64 atoms, 32 k-points, 1 k-point for the optics, 83 empty bands): 32 s on 16 vCPUs (AMD EPYC).", "Together these used 28 vCPU-minutes."]}}